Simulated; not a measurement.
{"material": "amorphous SiO₂/largely crystalline HfO₂ with an oxide layer of 50% La and 50% Mo", "family": "dipole layers between amorphous silica and largely crystalline hafnia", "design": {"dopant": "La", "codopant": "Mo", "share": 50}, "added_cations_1e14_per_cm2": {"La": 3.63, "Mo": 3.63}, "method": "Learned potentials made this structure. NEP89 quenched the two films, and PET-MAD relaxed them, and then, with every mass set to 25 u, melted the middle of the stack at 5000 K, held it at 3200 K for 4.5 ps, cooled it to 1400 K in 9 ps and then to 100 K, and relaxed it. r²SCAN at 500 eV (PAW, Γ point, dipole correction) then relaxed it for up to 12 steps, towards 0.12 eV/Å. Atoms tagged 0 stayed where the potentials put them, and those tagged 2 moved as one body. The undoped stacks' and crystalline oxides' values were calculated beforehand in the DFT code, with the same PAW files. A threshold shift is the vacuum step of a blank, which is the same stack with a layer of HfO₂, less this stack's.", "check_against_measurements": "This method missed its check: for six elements, differences between mean shifts were 0.32 V off, where 0.25 was allowed and predicting no change gives 0.44. That supports a large change's direction, and not its size. The other quantities are unchecked. No measured shift was compared for Mo.", "limits": "There is no silicon channel, gate metal or fixed charge, and the layer was put at the interface by hand. The potentials have no explicit long-range electrostatics. PET-MAD's energies favour large dipoles more than r²SCAN's do, so it probably exaggerates differences between layers. The slab's free faces can set its gap. The melt's height is fixed by an assumed volume for each oxide, which the added thickness mostly repeats.", "note": "This is one small glass. Its step scatters from glass to glass by 0.6 to 1.2 V, depending on the layer, so only the mean of many is a prediction. A state's shares are as the DFT code divides it among the atoms, and another division would give other shares.", "zero_of_the_shifts": "The blank only adds HfO₂ to HfO₂, which should shift nothing, yet its vacuum step lies 0.26 ± 0.05 V from that of the stack with no layer, for an unknown cause. So the zero of these shifts is unsure by about that much, and those from the blank were mostly more negative than the measured ones.", "threshold_shift_of_all_cells_V": {"mean": -0.446, "standard_error": 0.066, "cells": 127, "mean_from_the_stack_with_no_layer": -0.179}, "r2SCAN": {"vacuum_step_hafnia_less_silica_eV": -1.668, "slab_gap_eV": 2.751, "highest_filled_state_shares": {"O": 0.94, "Si": 0.02, "Hf": 0.0, "Mo": 0.0, "La": 0.03}, "lowest_empty_state_shares": {"O": 0.38, "Si": 0.0, "Hf": 0.02, "Mo": 0.57, "La": 0.03}, "threshold_shift_V": 0.894, "largest_force_left_eV_per_angstrom": 0.113, "dopants": {"La": {"effective_coordination_number": 6.08, "oxygen_bond_angstrom": 2.437, "share_of_its_oxygens_on_Si": 0.17, "share_of_its_oxygens_on_Hf": 0.46}, "Mo": {"effective_coordination_number": 4.07, "oxygen_bond_angstrom": 1.797, "share_of_its_oxygens_on_Si": 0.06, "share_of_its_oxygens_on_Hf": 0.33}}, "Si_O_Si_bridges": 46, "oxygens_on_one_Si": 4, "O_O_bonds": 0}, "structure_from_the_learned_potentials": {"cell_angstrom": [10.5, 10.5, 30.0], "elements": "O O O O O O Si O O O O Si O Si O O O O O O Si Si O O O Si O O Si Si O O Si O O O Si Si O O O Si O Si O Si O O O O O Si Si Si O O Si Si O Si O Si O Si O O O Si O O O Si O O O Hf O O O Hf Hf Hf O O O Hf Hf O O O O O O O O O O O Hf O O Hf O Hf O Hf O O Hf Hf O O Hf O O Hf Hf Hf O O O O O Hf Hf Hf O O O O O O Hf O O O Hf Hf O O Hf Hf O O O O O O O Mo O Mo O La O O O O Mo O La La Mo O O O O O O La", "tags": "10001101011011010100010001101011110100110100101110011000110110110010001012112222121121221212222111111221211221212112211222212111121221121112221211111111111111111111111111", "positions_angstrom": [[0.103, 5.429, 12.758], [0.661, 9.747, 8.116], [6.392, 0.08, 5.852], [7.056, 6.276, 7.741], [9.05, 1.032, 11.725], [6.539, 4.473, 9.584], [3.548, 4.322, 8.363], [0.834, 0.634, 13.076], [1.014, 5.761, 5.493], [2.0, 9.088, 10.542], [6.207, 7.917, 12.757], [2.032, 4.522, 5.792], [2.978, 6.813, 11.529], [6.606, 9.46, 9.911], [0.21, 8.219, 5.998], [8.683, 2.266, 9.447], [8.786, 9.761, 6.841], [3.552, 5.374, 9.558], [6.623, 9.384, 8.266], [3.448, 2.837, 9.01], [7.683, 5.137, 8.672], [5.331, 9.299, 12.472], [4.848, 4.446, 7.394], [6.923, 8.059, 5.916], [3.56, 4.6, 5.141], [10.337, 6.027, 9.45], [4.916, 4.684, 11.677], [0.083, 6.417, 7.905], [1.588, 10.195, 9.43], [8.781, 2.547, 7.866], [7.533, 8.236, 10.525], [2.384, 4.342, 11.838], [1.655, 7.726, 11.3], [3.843, 9.213, 13.079], [0.452, 0.403, 5.738], [0.226, 2.897, 11.922], [10.4, 6.648, 6.295], [6.131, 1.59, 6.419], [0.5, 4.697, 10.103], [8.863, 7.474, 12.682], [1.228, 3.154, 5.343], [0.772, 4.366, 11.69], [7.602, 1.926, 6.978], [0.953, 1.858, 6.304], [0.436, 7.18, 10.395], [5.069, 4.354, 5.787], [8.752, 5.866, 9.649], [5.245, 9.353, 10.804], [9.646, 4.28, 15.949], [2.431, 1.623, 6.914], [10.278, 2.245, 7.359], [0.163, 1.294, 11.744], [7.924, 1.705, 10.77], [3.51, 1.493, 8.106], [5.62, 2.829, 5.467], [5.017, 1.381, 7.572], [7.448, 7.322, 11.906], [6.459, 4.423, 11.212], [8.871, 6.285, 5.808], [3.501, 5.3, 11.179], [0.811, 0.823, 10.318], [7.275, 6.494, 6.15], [7.252, 5.699, 11.804], [10.192, 6.9, 13.377], [2.263, 4.556, 7.404], [8.531, 4.134, 7.734], [7.043, 0.49, 10.226], [10.399, 9.663, 6.671], [6.222, 5.468, 5.395], [3.064, 0.186, 8.915], [0.964, 7.887, 12.821], [7.186, 9.444, 6.731], [9.585, 8.853, 18.418], [4.088, 10.303, 24.847], [0.571, 6.734, 21.06], [0.291, 5.294, 19.58], [9.325, 2.656, 22.846], [7.585, 7.863, 24.802], [7.59, 10.306, 24.85], [5.836, 3.904, 24.43], [7.461, 5.42, 19.501], [7.587, 1.246, 23.325], [9.216, 6.651, 19.164], [7.513, 1.482, 21.187], [4.086, 2.61, 24.797], [9.979, 7.303, 17.03], [4.091, 6.49, 23.324], [9.338, 0.126, 23.036], [4.092, 6.591, 21.181], [4.085, 5.054, 24.855], [9.152, 2.033, 14.36], [2.331, 2.65, 22.844], [0.591, 5.05, 24.859], [9.333, 7.904, 22.844], [5.84, 0.127, 23.032], [5.729, 1.365, 19.081], [0.886, 1.353, 21.265], [7.516, 3.971, 20.939], [4.198, 5.388, 19.369], [7.616, 6.899, 21.12], [9.323, 1.188, 19.29], [5.84, 9.155, 24.422], [5.833, 2.654, 22.842], [5.786, 8.151, 20.742], [7.586, 5.055, 24.859], [9.207, 8.259, 20.355], [2.625, 0.647, 16.283], [0.581, 2.608, 24.8], [9.335, 3.905, 24.434], [5.806, 2.713, 20.632], [5.839, 5.374, 23.04], [3.965, 1.465, 21.247], [7.588, 6.494, 23.33], [4.106, 3.936, 20.847], [2.191, 1.78, 19.185], [2.341, 9.152, 24.422], [0.591, 6.488, 23.327], [7.543, 0.55, 18.616], [7.395, 9.282, 20.037], [2.347, 7.899, 22.838], [7.58, 2.612, 24.802], [4.095, 7.861, 24.795], [9.339, 5.378, 23.047], [2.386, 7.748, 20.734], [4.087, 1.241, 23.322], [2.569, 0.214, 20.498], [9.223, 4.113, 19.15], [3.95, 9.144, 20.894], [7.773, 2.488, 17.426], [0.596, 7.858, 24.794], [3.898, 8.326, 16.276], [2.339, 5.372, 23.037], [9.338, 9.157, 24.427], [5.795, 6.81, 19.284], [0.407, 3.897, 21.046], [0.589, 10.299, 24.853], [9.185, 2.674, 20.702], [2.247, 3.07, 20.77], [5.846, 4.221, 19.092], [2.336, 0.124, 23.033], [0.586, 1.24, 23.327], [2.337, 3.904, 24.43], [1.083, 9.259, 20.318], [5.84, 7.903, 22.838], [7.002, 3.678, 15.133], [3.775, 5.56, 17.31], [2.237, 6.35, 15.425], [5.284, 0.521, 16.527], [1.512, 2.848, 14.499], [8.023, 4.004, 16.508], [3.354, 10.211, 18.646], [3.917, 1.048, 17.469], [7.096, 2.931, 11.536], [7.017, 1.01, 14.97], [10.043, 7.106, 14.991], [7.664, 5.596, 17.365], [1.239, 8.311, 16.946], [2.822, 7.17, 18.9], [0.247, 1.63, 14.887], [0.338, 2.127, 16.666], [0.546, 0.123, 17.875], [1.872, 3.989, 16.497], [2.843, 7.123, 16.89], [7.888, 10.39, 16.853], [2.192, 4.586, 19.315], [0.221, 10.37, 15.441], [0.666, 5.848, 17.605], [6.131, 0.01, 13.192], [3.846, 2.817, 17.35], [2.202, 9.334, 14.452]]}, "structure_after_r2SCAN": {"cell_angstrom": [10.5, 10.5, 30.0], "elements": "O O O O O O Si O O O O Si O Si O O O O O O Si Si O O O Si O O Si Si O O Si O O O Si Si O O O Si O Si O Si O O O O O Si Si Si O O Si Si O Si O Si O Si O O O Si O O O Si O O O Hf O O O Hf Hf Hf O O O Hf Hf O O O O O O O O O O O Hf O O Hf O Hf O Hf O O Hf Hf O O Hf O O Hf Hf Hf O O O O O Hf Hf Hf O O O O O O Hf O O O Hf Hf O O Hf Hf O O O O O O O Mo O Mo O La O O O O Mo O La La Mo O O O O O O La", "tags": "10001101011011010100010001101011110100110100101110011000110110110010001012112222121121221212222111111221211221212112211222212111121221121112221211111111111111111111111111", "positions_angstrom": [[0.109, 5.402, 12.639], [0.661, 9.747, 8.116], [6.392, 0.08, 5.852], [7.056, 6.276, 7.741], [9.037, 0.97, 11.701], [6.541, 4.455, 9.574], [3.548, 4.322, 8.363], [0.853, 0.584, 12.986], [1.014, 5.761, 5.493], [2.035, 9.048, 10.474], [6.159, 7.79, 12.667], [2.032, 4.522, 5.792], [3.01, 6.779, 11.52], [6.605, 9.416, 9.888], [0.21, 8.219, 5.998], [8.676, 2.228, 9.438], [8.786, 9.761, 6.841], [3.576, 5.379, 9.549], [6.623, 9.384, 8.266], [3.448, 2.837, 9.01], [7.683, 5.137, 8.672], [5.324, 9.192, 12.368], [4.848, 4.446, 7.394], [6.923, 8.059, 5.916], [3.56, 4.6, 5.141], [10.347, 5.982, 9.424], [4.928, 4.642, 11.669], [0.083, 6.417, 7.905], [1.597, 10.176, 9.405], [8.781, 2.547, 7.866], [7.537, 8.19, 10.487], [2.391, 4.299, 11.782], [1.705, 7.691, 11.229], [3.835, 9.148, 12.95], [0.452, 0.403, 5.738], [0.203, 2.86, 11.838], [10.4, 6.648, 6.295], [6.131, 1.59, 6.419], [0.519, 4.631, 10.012], [8.857, 7.454, 12.613], [1.228, 3.154, 5.343], [0.782, 4.314, 11.6], [7.602, 1.926, 6.978], [0.953, 1.858, 6.304], [0.49, 7.116, 10.351], [5.069, 4.354, 5.787], [8.764, 5.847, 9.652], [5.218, 9.253, 10.71], [9.758, 4.278, 15.533], [2.431, 1.623, 6.914], [10.278, 2.245, 7.359], [0.149, 1.255, 11.688], [7.909, 1.653, 10.746], [3.51, 1.493, 8.106], [5.62, 2.829, 5.467], [5.017, 1.381, 7.572], [7.444, 7.251, 11.847], [6.468, 4.369, 11.2], [8.871, 6.285, 5.808], [3.521, 5.27, 11.165], [0.792, 0.786, 10.273], [7.275, 6.494, 6.15], [7.291, 5.625, 11.786], [10.219, 6.879, 13.233], [2.263, 4.556, 7.404], [8.531, 4.134, 7.734], [7.018, 0.444, 10.223], [10.399, 9.663, 6.671], [6.222, 5.468, 5.395], [3.064, 0.186, 8.915], [0.966, 7.879, 12.707], [7.186, 9.444, 6.731], [9.857, 8.835, 18.247], [4.339, 10.203, 24.488], [0.775, 6.663, 20.684], [0.496, 5.202, 19.207], [9.576, 2.556, 22.487], [7.836, 7.762, 24.443], [7.841, 10.205, 24.491], [6.087, 3.804, 24.071], [7.659, 5.289, 19.108], [7.838, 1.145, 22.966], [9.399, 6.567, 18.781], [7.737, 1.377, 20.82], [4.337, 2.51, 24.438], [10.215, 7.33, 16.82], [4.342, 6.39, 22.965], [9.588, 0.026, 22.677], [4.333, 6.494, 20.827], [4.336, 4.953, 24.496], [9.274, 2.041, 14.231], [2.582, 2.55, 22.485], [0.842, 4.95, 24.5], [9.584, 7.804, 22.485], [6.09, 0.027, 22.673], [5.923, 1.267, 18.736], [1.165, 1.271, 20.889], [7.733, 3.866, 20.581], [4.411, 5.283, 18.985], [7.852, 6.764, 20.78], [9.53, 1.143, 18.948], [6.091, 9.055, 24.063], [6.084, 2.553, 22.482], [6.01, 8.016, 20.388], [7.837, 4.954, 24.5], [9.404, 8.103, 20.091], [2.707, 0.689, 15.995], [0.832, 2.508, 24.441], [9.586, 3.804, 24.075], [6.011, 2.618, 20.279], [6.09, 5.274, 22.681], [4.261, 1.378, 20.916], [7.838, 6.393, 22.97], [4.318, 3.852, 20.497], [2.524, 1.721, 18.849], [2.592, 9.052, 24.063], [0.842, 6.387, 22.968], [7.724, 0.418, 18.375], [7.618, 9.169, 19.77], [2.598, 7.799, 22.478], [7.831, 2.511, 24.443], [4.346, 7.76, 24.436], [9.59, 5.277, 22.688], [2.62, 7.656, 20.381], [4.338, 1.141, 22.963], [2.905, 0.121, 20.14], [9.44, 4.018, 18.792], [4.226, 9.041, 20.525], [7.994, 2.285, 16.976], [0.847, 7.758, 24.435], [4.139, 8.324, 15.95], [2.59, 5.272, 22.678], [9.589, 9.056, 24.068], [6.024, 6.691, 18.924], [0.624, 3.827, 20.698], [0.84, 10.199, 24.494], [9.403, 2.607, 20.342], [2.462, 2.999, 20.42], [6.042, 4.094, 18.743], [2.586, 0.024, 22.674], [0.837, 1.14, 22.968], [2.588, 3.803, 24.071], [1.419, 9.205, 20.021], [6.091, 7.802, 22.478], [7.097, 3.594, 14.762], [4.028, 5.537, 16.931], [2.43, 6.393, 15.086], [5.37, 0.562, 16.107], [1.654, 2.788, 14.242], [8.164, 3.866, 16.098], [3.548, 10.13, 18.261], [4.065, 1.051, 17.128], [7.085, 2.872, 11.506], [7.29, 0.742, 14.754], [10.133, 7.123, 14.834], [7.758, 5.393, 17.033], [1.477, 8.309, 16.668], [3.066, 7.097, 18.559], [0.365, 1.662, 14.791], [0.548, 2.233, 16.519], [0.805, 0.137, 17.708], [2.165, 4.028, 16.1], [3.094, 7.122, 16.554], [7.861, 10.062, 16.692], [2.401, 4.506, 18.96], [0.215, 10.411, 15.374], [0.885, 5.815, 17.272], [6.197, -0.122, 13.025], [4.036, 2.824, 17.031], [2.181, 9.343, 14.286]]}, "run_times": ["melt and quench of 2 cells with the learned potential PET-MAD, 64 runs (170 atoms): 2,538 to 6,444 s each on 4 vCPUs (AMD EPYC, Intel Xeon).", "r²SCAN relaxation, 128 runs (170 atoms): 143 to 1,009 s each on 16 vCPUs (AMD EPYC, Intel Xeon).", "HSE06 single point, 4 runs (170 atoms): 505 to 1,265 s each on 16 vCPUs (AMD EPYC, Intel Xeon)."]}